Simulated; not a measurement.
{"formula": "Sc3InN", "space_group": "Pm-3m", "property": "phonon spectrum", "method": {"name": "harmonic phonons by finite displacements in r²SCAN", "program": "The DFT code for the forces and phonopy 4.13 for the interpolation, with our own scripts for the force constants and sums", "known_error": "In our tests on crystals that r²SCAN makes metals without moments, the entropy at 298 K was typically 2% from the measured one and at worst 13% too low (13 crystals), the highest optical frequency at Γ, without any longitudinal shift, typically 4% and at worst 14% (14), and the zone's boundary wasn't tested."}, "notes": ["The force constants are from frozen waves at 6 distinct wavevectors, on a superlattice that is at least 15 Å across.", "The electrons are smeared by 0.15 eV, which weakens any anomaly that comes from the Fermi surface.", "The sums over the modes are given whether or not the crystal survives to each temperature, and leave out anharmonicity, thermal expansion and the electrons' part.", "The k-points can move a metal's low modes far: in our tests a denser mesh raised one by half in one metal, and made a large imaginary one real in another.", "An instability that the Fermi surface causes between the calculated wavevectors could be missed, as could a weak one to a uniform strain.", "The Debye temperature is that of a Debye spectrum with the same mean frequency, and can lie far from the usual one, which rests on the sound waves.", "The dispersion's lines are in the reciprocal axes of the conventional cell, and run from Γ up to the wave that doubles the primitive cell. A point with * is interpolated, which is least sure for the lowest branches, and can make a real mode imaginary."], "values": {"has_imaginary_modes": false, "highest_frequency_cm-1": 493, "optical_frequencies_at_gamma_cm-1": [154, 154, 154, 229, 229, 229, 290, 290, 290, 475, 475, 475], "frequencies_at_zone_boundary_cm-1": {"X": [112, 112, 129, 160, 160, 186, 208, 215, 215, 269, 269, 285, 461, 461, 493], "M": [115, 115, 123, 123, 199, 199, 212, 212, 220, 231, 238, 330, 458, 472, 472], "R": [119, 119, 119, 132, 132, 132, 246, 246, 257, 257, 257, 367, 459, 459, 459]}, "dispersion_cm-1": {"(ζ, 0, 0)": {"ζ = 0": [0, 0, 0, 154, 154, 154, 229, 229, 229, 290, 290, 290, 475, 475, 475], "ζ = 1/8*": [39, 39, 60, 155, 155, 160, 223, 227, 227, 287, 287, 291, 473, 473, 475], "ζ = 1/4*": [75, 75, 103, 157, 157, 179, 209, 223, 223, 280, 280, 291, 468, 468, 478], "ζ = 3/8*": [102, 102, 123, 159, 159, 193, 199, 218, 218, 272, 272, 288, 463, 463, 488], "ζ = 1/2": [112, 112, 129, 160, 160, 186, 208, 215, 215, 269, 269, 285, 461, 461, 493]}, "(ζ, ζ, 0)": {"ζ = 0": [0, 0, 0, 154, 154, 154, 229, 229, 229, 290, 290, 290, 475, 475, 475], "ζ = 1/8*": [51, 55, 84, 156, 159, 164, 219, 224, 225, 283, 284, 293, 471, 472, 473], "ζ = 1/4": [87, 97, 122, 164, 167, 187, 198, 216, 226, 267, 268, 303, 464, 468, 471], "ζ = 3/8*": [106, 118, 120, 143, 181, 202, 203, 204, 233, 242, 250, 320, 460, 469, 472], "ζ = 1/2": [115, 115, 123, 123, 199, 199, 212, 212, 220, 231, 238, 330, 458, 472, 472]}, "(ζ, ζ, ζ)": {"ζ = 0": [0, 0, 0, 154, 154, 154, 229, 229, 229, 290, 290, 290, 475, 475, 475], "ζ = 1/8*": [63, 63, 98, 159, 159, 170, 216, 222, 222, 281, 281, 296, 470, 470, 472], "ζ = 1/4*": [102, 102, 127, 160, 160, 184, 218, 221, 221, 262, 262, 315, 464, 464, 466], "ζ = 3/8*": [117, 117, 123, 143, 143, 149, 239, 239, 248, 253, 253, 348, 461, 461, 462], "ζ = 1/2": [119, 119, 119, 132, 132, 132, 246, 246, 257, 257, 257, 367, 459, 459, 459]}}, "density_of_states": {"bin_width_cm-1": 25, "percent_of_modes": [0, 0, 1, 3, 15, 4, 12, 8, 10, 11, 9, 3, 3, 2, 0, 0, 0, 0, 18, 2]}, "mean_frequency_cm-1": 248, "mean_frequency_by_element_cm-1": {"Sc": 224, "In": 122, "N": 448}, "debye_temperature_of_the_mean_frequency_K": 476, "widest_gap_cm-1": 91, "branch_groups": [{"branches": 12, "range_cm-1": [0, 367], "kinetic_energy_percent": {"Sc": 73, "In": 25}}, {"branches": 3, "range_cm-1": [458, 493], "kinetic_energy_percent": {"N": 92}}], "zero_point_energy_meV_per_atom": 46.1, "vibrational_free_energy_meV_per_atom": {"50 K": 46, "100 K": 44, "200 K": 32, "298 K": 10, "600 K": -97, "1000 K": -297}, "vibrational_entropy_J_per_K_mol_atoms": {"50 K": 1.4, "100 K": 6.5, "200 K": 17.1, "298 K": 25.3, "600 K": 41.5, "1000 K": 53.9}, "isochoric_heat_capacity_J_per_K_mol_atoms": {"50 K": 3.8, "100 K": 11.4, "200 K": 18.9, "298 K": 21.8, "600 K": 24.1, "1000 K": 24.6}, "isochoric_specific_heat_at_298_K_J_per_g_K": 0.413, "mean_on_site_force_constant_N_per_m": {"Sc": 145, "In": 106, "N": 169}, "rms_displacement_along_one_axis_at_298_K_Å": {"Sc": 0.07, "In": 0.072, "N": 0.067}, "rms_displacement_along_one_axis_at_0_K_Å": {"Sc": 0.043, "In": 0.036, "N": 0.054}}, "structure": {"cell": {"a": 4.455}, "sites": [["Sc", "3c", 0, 0.5, 0.5], ["In", "1a", 0, 0, 0], ["N", "1b", 0.5, 0.5, 0.5]], "relaxed_in": "r²SCAN", "starting_structure": "a measured one from the Crystallography Open Database"}, "ground_state": {"method": "r²SCAN", "program": "dft", "energy_above_hull_meV_per_atom": 0, "magnetic_order": "none"}, "notes_on_the_results": {"notes": ["The zone's boundary is listed only where a wave doubles the cell. The softest mode there has 94% of its kinetic energy on In, and moves the atoms mostly across the wavevector. In moves furthest."]}, "run_times": {"this_property": ["r²SCAN single point (5 atoms, 1,024 k-points): 14 s on 4 vCPUs (Intel Xeon).", "r²SCAN single point, 15 runs: from 9 s (5 atoms, 1,024 k-points) to 82 s (20 atoms, 256 k-points) on 16 vCPUs, summing to 8.3 min.", "phonopy, phonon spectrum and thermal properties from given force constants (5 atoms): 2 s on 4 vCPUs (AMD EPYC).", "phonopy, phonon density of states from given force constants (5 atoms): 1 s on 4 vCPUs (AMD EPYC).", "phonopy, phonon dispersion from given force constants (5 atoms): 1 s on 4 vCPUs (AMD EPYC).", "Together these used 2.2 vCPU-hours."]}}